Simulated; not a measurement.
{"formula": "Nb2CuC", "space_group": "P6_3/mmc", "property": "dilute substitutional solute", "of": {"solute": "O", "on_the_site_of": "C"}, "method": {"name": "r²SCAN supercell, relaxed in a fixed cell and corrected for its strain", "program": "dft", "known_error": "In pure non-magnetic metals, plain r²SCAN missed 22 measured heats of solution by 0.13 eV on average and up to 0.5, 32 changes of volume by 0.6 Å³ and up to 3.8, with transition metals' the worst, and 18 bindings with a vacancy by 0.07 eV and up to 0.2, and all three heats at saturation were 0.3 to 0.7 eV too high; no compound was checked."}, "notes": ["One atom of O took the place of one of C in a supercell of 72 atoms that repeats every 9.4 Å, and the atoms were relaxed in the fixed cell."], "structure": {"cell": {"a": 3.132, "c": 13.15}, "sites": [["Nb", "4f", "1/3", "2/3", 0.5923], ["Cu", "2c", "1/3", "2/3", 0.25], ["C", "2a", 0, 0, 0]], "relaxed_in": "r²SCAN", "starting_structure": "a calculated one from the Open Quantum Materials Database"}, "values": {"heat_of_solution_from_its_element_eV": null, "heat_of_solution_at_saturation_eV": null, "change_of_volume_Å3_per_solute_atom": null}, "ground_state": {"method": "r²SCAN", "program": "dft", "energy_above_hull_meV_per_atom": 200, "magnetic_order": "none"}, "notes_on_the_results": {"notes": ["With the O on C, a check fails. The crystal itself has a lower form, into which the defect lets it relax. With the atom put back, the supercell of 72 atoms relaxes to 15 meV per atom under the crystal, or 1.09 eV in all. There Cu has moved furthest, by 1.73 Å, and to within 0.1 Å the space group is Amm2. So the numbers below are only as calculated, and none counts as a value.", "Its heat of solution on C is −2.71 eV, counted from O₂ molecules, so dissolving it gives off heat. By these energies the host lies above a mixture of other phases, and so can't grow in equilibrium. The conditions that those would set stand in for its growth, and of them the one that favours the solute most is taken, with a chemical potential, counted from the element at 0 K, of −1.65 eV for C, in equilibrium with elemental Cu, solid Nb₂C from the Materials Project and solid NbCu₂ (structure by analogy). At saturation the heat on C is 1.67 eV, with chemical potentials, counted from the elements at 0 K, of −4.38 eV for O and −1.65 eV for C, in equilibrium with elemental Cu, solid Nb₂C from the Materials Project, solid NbCu₂ (structure by analogy) and solid NbO from the Materials Project. That heat depends on how stable solid NbCu₂ really is, for which only a predicted structure was used. The higher the heat at saturation, the less dissolves there. The other elements' sites weren't calculated, and may be cheaper. The host lies 200 meV per atom above its competing phases of other formulas, and is taken as level with them for the chemical potentials, which is a convention: setting them by the host and some of those phases could move a heat by many times that much. Such a host may gain by merely losing an atom of C, so this heat doesn't show that the O is bound in the empty site.", "Relaxing moves the nearest atoms: 6 Nb by between 0.03 Å inwards and 0.24 Å outwards. The O stays on the site, and as nearest neighbours has 6 Nb at 2.15 to 2.42 Å. By the cell's stress and the host's bulk modulus, each atom of O would shrink the crystal by 3.9 Å³, or 28% of a mean atom's volume. The solute is set against the supercell relaxed without it, which lies 1.09 eV under the undistorted crystal. This state has no moments, and no run started with one on the solute.", "No site between the atoms was calculated. The cell was relaxed again after the O had been pushed 0.3 Å off its place, so that no symmetry could hold it. That lowered the cell's energy by 0.12 eV for the lone O on C, and the results above are for that form. A lower form may still have been missed. Zero-point motion and the entropy of vibrations are left out."]}, "run_times": {"this_property": ["Choice of a supercell: 2 s on 16 vCPUs (AMD EPYC).", "r²SCAN single point, 3 runs (8 atoms, 1,620 k-points): 15 to 17 s each on 4 vCPUs (Intel Xeon), summing to 48 s.", "r²SCAN single point, 6 runs (72 atoms): from 45 s (18 k-points, spin-polarised) to 11 min (180 k-points) on 16 vCPUs (Intel Xeon), summing to 31 min.", "r²SCAN relaxation in a fixed cell, 4 runs (72 atoms, 18 k-points): from 53 s (8 steps) to 5.6 min (7 steps) on 16 vCPUs (Intel Xeon), summing to 12 min.", "Together these used 11 vCPU-hours.", "Its runs, timed or not, include those on the perfect crystal, but not any shared ones behind its elements' energies and its competing phases."]}}